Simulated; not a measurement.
{"formula": "C8H4B2S6", "space_group": "P2_1/c", "property": "refractive index and optical absorption", "method": {"name": "r²SCAN+rVV10 by independent particles, moved to HSE06's gap, without excitons, local fields, phonons or spin–orbit coupling", "program": "dft", "known_error": "In our tests on three crystals of molecules or rare-gas atoms the refractive index was 6 to 9% too high, partly because their relaxed cells are denser than the measured ones."}, "notes": ["Local fields, which are strong in a molecule or a molecular ion, would lower the index most along its bonds, and can halve the birefringence.", "The onsets rest on HSE06's gap, which is too narrow in such crystals, and leave out excitons, which lower a real edge and so take back much of that error, or reverse it. In our two tests, that gap lay 0.3 and 0.4 eV above the measured edge of absorption.", "Coordinates of k are in the reciprocal axes of the conventional cell.", "The remaining notes are on the crystal's structure and ground state.", "In a crystal of molecules, the gap in r²SCAN+rVV10 was typically 35 to 45% narrower than by G₀W₀ in our tests."], "values": {"refractive_index_at_long_wavelengths": 2.07, "electronic_permittivity": 4.29, "refractive_index_at_589_nm": 2.19, "refractive_index_at_589_nm_by_polarisation": {"along b": 1.82, "at 17° from c": 2.12, "at 16° from a": 2.58}, "birefringence_at_long_wavelengths": 0.608, "birefringence_at_589_nm": 0.756, "abbe_number": 9.7, "onset_of_direct_absorption_at_1_per_μm_eV": 3.15, "onset_above_band_gap_eV": 0.12, "onset_of_direct_absorption_at_10_per_μm_eV": 3.3, "direct_absorption_at_589_nm_per_μm": 0, "efficiency_of_an_ideal_solar_cell_0.5_μm_thick_by_direct_absorption_percent": 3.0}, "structure": {"cell": {"a": 13.534, "b": 7.454, "c": 5.833, "beta": 89.55}, "sites": [["C", "4e", 0.148, 0.0644, 0.469], ["C", "4e", 0.1948, 0.5831, 0.5994], ["C", "4e", 0.2478, 0.0386, 0.4462], ["C", "4e", 0.2748, 0.5454, 0.7342], ["H", "4e", 0.1077, 0.1255, 0.609], ["H", "4e", 0.1928, 0.6459, 0.4325], ["B", "4e", 0.441, 0.001, 0.4596], ["S", "4e", 0.0878, 0.516, 0.733], ["S", "4e", 0.3425, 0.089, 0.6357], ["S", "4e", 0.4004, 0.5837, 0.6874]], "relaxed_in": "r²SCAN+rVV10", "starting_structure": "a measured one from the Crystallography Open Database"}, "ground_state": {"method": "r²SCAN+rVV10", "program": "dft", "energy_above_hull_meV_per_atom": 234, "magnetic_order": "none"}, "notes_on_the_results": {"notes": ["Every transition is moved up by 0.60 eV, which makes the least direct gap 3.05 eV, as in HSE06. That is also its band gap, to within 0.02 eV.", "The transition across r²SCAN+rVV10's least direct gap, at the zone-boundary point k = (0.5, 0, 0), is forbidden or nearly so: its Kane energy 2|p|²/m is under 0.01 eV. The first transition at that point whose mean Kane energy is 1 eV or more lies 0.23 eV higher.", "Some polarisation reaches 1 per μm at 3.12 eV, and at 3.36 eV all of them do, a spread of 0.24 eV. The first polarisation lies along b and the last at 35° from c, 90° apart.", "Up to 10 eV, the mean ε₂, smoothed by 0.1 eV, has 6 peaks, of which the lowest in energy and the most prominent are 6.2 at 3.8 eV, 3.0 at 5.3 eV, 6.1 at 6.2 eV and 5.4 at 9.5 eV.", "Sunlight (AM1.5G) offers 1.7 mA/cm² above the band gap of 3.04 eV, of which a film 500 nm thick on a mirror, with no reflection at its front, absorbs 1.2. With only the radiative loss of a perfect absorber with that gap, a film's efficiency would be 3.0%."]}, "run_times": {"this_property": ["HSE06 single point with band energies (40 atoms, 18 k-points, bands at 6 k-points): 32 s on 32 vCPUs (Intel Xeon).", "r²SCAN+rVV10 single point with independent-particle optics (40 atoms, 36 k-points, 18-point k-mesh for the optics, 202 bands, k·p interpolation between the k-points): 55 s on 16 vCPUs (Intel Xeon).", "r²SCAN+rVV10 single point with independent-particle optics (40 atoms, 36 k-points, 1 k-point for the optics, 58 empty bands): 31 s on 16 vCPUs (Intel Xeon).", "Together these used 40 vCPU-minutes."]}}